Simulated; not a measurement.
{"formula": "Rb2CoO4", "space_group": "Pnma", "property": "relaxed structure and formation energy", "method": {"name": "r²SCAN+U (U = 2.3 eV on Co)", "program": "dft", "known_error": "On oxides and halides with a U in our tests, it missed measured formation enthalpies by 0.03 eV per atom and volumes by 1% on average. Its competing phases and elements may have used any of our builds. Put on one zero, their energies agreed within 0.13 meV per atom in nine of ten, but about one magnetic run in fifty ended in another state."}, "notes": ["The hull is built from a list of measured and predicted phases of these elements, in the same method. Most of those were relaxed by a learned potential and then loosely by DFT, which in a few left the potential's cell as it was.", "The energies of the metals with a U, and of O₂, F₂ and Cl₂, each have a shift that is fitted to measured formation enthalpies.", "A label such as Rb1 counts that element's sites, in the structure's order.", "The formation energy is relative to bcc Rb, Co's fitted energy and O₂'s fitted energy.", "Our list of phases has no other structure of this formula, so none was compared.", "In our tests on oxides, the gap in r²SCAN with a U missed measured ones by 0.5 eV on average, and was about as often too wide as too narrow.", "r²SCAN+U can choose the wrong magnetic order, or give one to a crystal that really has none."], "caution": "Some of these results are doubtful; see the notes after them.", "structure": {"cell": {"a": 8.003, "b": 5.987, "c": 10.585}, "sites": [["Rb", "4c", 0.0171, 0.25, 0.1927], ["Rb", "4c", 0.3369, 0.25, 0.9078], ["Co", "4c", 0.2645, 0.25, 0.5801], ["O", "4c", 0.204, 0.25, 0.4309], ["O", "4c", 0.4693, 0.25, 0.5881], ["O", "8d", 0.1871, 0.027, 0.6499]], "relaxed_in": "r²SCAN+U (U = 2.3 eV on Co)", "before_relaxation": {"source": "a guess, made by putting other elements into another crystal's structure, and relaxing or resizing it with learned potentials", "space_group": "Pnma", "cell": {"a": 8.002, "b": 6.032, "c": 10.72}, "sites": [["Rb", "4c", 0.0119, 0.25, 0.1955], ["Rb", "4c", 0.3354, 0.25, 0.9118], ["Co", "4c", 0.2694, 0.25, 0.5837], ["O", "4c", 0.1983, 0.25, 0.4391], ["O", "4c", 0.4746, 0.25, 0.5901], ["O", "8d", 0.1959, 0.0286, 0.6543]]}}, "values": {"formation_energy_eV_per_atom": -1.103, "energy_above_hull_meV_per_atom": 156, "band_gap_eV": 0.51, "gap_is_direct": true, "least_direct_gap_eV": 0.51, "density_g_per_cm3": 3.85, "volume_Å3_per_atom": 18.12, "magnetic_order": "antiferromagnetic", "kind_of_order_is_decided_in_this_method": true, "net_moment_μB_per_formula_unit": 0.0, "dimensions_of_bonding": 3, "is_polar": false, "nearest_neighbours_Å": {"Co–O": 1.64, "Rb–O": 2.83}, "neighbours": {"Rb1": "9 O at 2.83 to 3.19 Å", "Rb2": "11 O at 2.94 to 3.55 Å and 4 Co (1 at 3.42, 1 at 3.52 and 2 at 3.60 Å)", "Co": "4 O (1 at 1.64 and 3 at 1.65 Å) [CoO₄ tetrahedron]", "O1": "1 Co at 1.65 Å and 5 Rb (4 at 2.83 to 3.02 and 1 at 3.40 Å)", "O2": "1 Co at 1.64 Å and 5 Rb at 2.94 to 3.55 Å", "O3": "1 Co at 1.65 Å and 5 Rb at 2.86 to 3.27 Å"}, "shortest_distances_of_other_pairs_Å": {"Rb–Rb": 3.94}, "lowest_mixture_of_other_formulas": [{"formula": "Rb2CoO3", "space_group": "Cmce", "share_of_atoms": 0.429, "formation_energy_eV_per_atom": -1.4, "structure_is_from": "Alexandria"}, {"formula": "RbO2", "space_group": "I4/mmm", "share_of_atoms": 0.321, "formation_energy_eV_per_atom": -1.022, "structure_is_from": "the Materials Project"}, {"formula": "RbCo2O4", "space_group": "Pmmn", "share_of_atoms": 0.25, "formation_energy_eV_per_atom": -1.322, "structure_is_by_analogy": true}], "energy_above_that_mixture_meV_per_atom": 156}, "notes_on_the_results": {"notes": ["DFT reaches this structure both by itself and after a learned potential has taken the relaxation's first steps. No distortion of lower symmetry was looked for, except any that an order of spins or orbitals brings, so the crystal may be unstable against one.", "The relaxed crystal is itself among the listed phases, one built by analogy with a form of Rb₂MnO₄.", "Occupations of the d shells' natural orbitals, out of 1 for each spin, with U = 2.3 eV on Co: Co, majority 0.99 × 2, 0.61 × 2, 0.59 and minority 0.99, 0.58 × 2, 0.57, 0.53.", "The electrons with a U may settle in several states, and this is the lowest that a search found in this cell.", "The band gap is direct, at the zone-boundary point k = (0, 0, 0.5). The valence bands are as high at Γ, to within 0.01 eV. The conduction bands are as low at the zone-boundary point k = (0.5, 0, 0), to within 0.01 eV. Here k is in the reciprocal axes of the conventional cell."]}, "run_times": {"relaxation_and_ground_state": ["The learned potential PET-OMat, first guess at the structure, which DFT may not use (28 atoms): 10 s on 4 vCPUs (Intel Xeon).", "r²SCAN+U single point, 21 runs (28 atoms): from 11 s (24 k-points, light settings) to 72 s (24 k-points, spin-polarised) on 4 vCPUs, summing to 16 min.", "r²SCAN+U single point, 23 runs (spin-polarised): from 9 s (28 atoms, 36 k-points, light settings) to 87 s (56 atoms, 48 k-points) on 16 vCPUs, summing to 12 min.", "r²SCAN+U search for the lowest filling of the orbitals, 4 runs (28 atoms, 8 k-points, spin-polarised, light settings): 33 s to 15 min each on 4 vCPUs (Intel Xeon), summing to 24 min.", "r²SCAN+U relaxation, 4 runs (28 atoms, spin-polarised): from 22 s (36 k-points, 6 steps) to 1.9 min (36 k-points, 12 steps) on 16 vCPUs, summing to 4.5 min.", "r²SCAN+U single point with band energies, 2 runs (28 atoms, 96 k-points, spin-polarised): 43 s (bands at 36 k-points) and 75 s (bands at 92 k-points) on 16 vCPUs (Intel Xeon).", "Together these used 7.6 vCPU-hours."]}}